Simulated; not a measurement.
{"formula": "Li2CrSnF6", "space_group": "P1", "property": "electric field gradients and quadrupole couplings", "method": {"name": "r²SCAN+U (U = 1 eV on Cr)", "program": "dft", "known_error": "In our tests on 74 crystals, none a known magnet or with a U, 83 quadrupole couplings lay typically 10% from the measured ones, but small ones can be far off, and in four salts with nearly degenerate d orbitals Fe's Mössbauer splittings were mostly 1.6 to 3 times too large."}, "notes": ["The gradients are for atoms at rest. Vzz is the tensor's principal value of largest size. A coupling is the size of eQVzz/h, for the isotope's tabulated quadrupole moment Q (Stone, IAEA, INDC(NDS)-0833, 2021). A site's number counts its element's sites in the structure's order.", "Spin–orbit coupling is left out, which can move the gradients at and beside Sn. In our tests it moved some heavy elements' by next to nothing, and Bi's in Bi₂Se₃ by over half.", "The gradients are those of the magnetic state, whose order, uneven filling of the orbitals or slight distortion can give a site a gradient or an asymmetry that the structure's symmetry forbids. Where it makes a site's atoms differ, the largest is given. An NQR line leaves out the hyperfine field of that order, which would split it.", "The remaining notes are on the crystal's structure and ground state.", "In our tests on five chlorides and bromides, the gap in r²SCAN with a U was up to 1.5 eV too narrow. We have tested no fluoride, whose gap may be several eV too narrow.", "r²SCAN+U can choose the wrong magnetic order, or give one to a crystal that really has none."], "caution": "Some of these results are doubtful; see the notes after them.", "values": {"sites": {"Li1": {"Vzz_1e21_V_per_m2": 0.066, "asymmetry": 0.68, "Vzz_axis": "at 50° to its shortest bond (to F)", "isotope": "7Li", "quadrupole_coupling_size_MHz": 0.064, "highest_NQR_line_MHz": 0.034}, "Li2": {"Vzz_1e21_V_per_m2": 0.155, "asymmetry": 0.13, "Vzz_axis": "at 64° to its shortest bond (to F)", "isotope": "7Li", "quadrupole_coupling_size_MHz": 0.15, "highest_NQR_line_MHz": 0.075}, "Cr": {"Vzz_1e21_V_per_m2": -2.16, "asymmetry": 0.86, "isotope": "53Cr", "quadrupole_coupling_size_MHz": 7.83, "highest_NQR_line_MHz": 4.37}, "Sn": {"Vzz_1e21_V_per_m2": -19.7, "asymmetry": 0.25}, "F1": {"Vzz_1e21_V_per_m2": 5.93, "asymmetry": 0.63}, "F2": {"Vzz_1e21_V_per_m2": 4.02, "asymmetry": 0.11}, "F3": {"Vzz_1e21_V_per_m2": 7.02, "asymmetry": 0.47}, "F4": {"Vzz_1e21_V_per_m2": 4.5, "asymmetry": 0.2}, "F5": {"Vzz_1e21_V_per_m2": 5.34, "asymmetry": 0.57}, "F6": {"Vzz_1e21_V_per_m2": -5.13, "asymmetry": 0.6}}}, "structure": {"cell": {"a": 5.295, "b": 5.508, "c": 5.358, "alpha": 113.29, "beta": 90.14, "gamma": 112.15}, "sites": [["Li", "1a", 0, 0, 0], ["Li", "1a", 0.5379, 0.0152, 0.5027], ["Cr", "1a", 0.8305, 0.5947, 0.3717], ["Sn", "1a", 0.2965, 0.5758, 0.8244], ["F", "1a", 0.0192, 0.3761, 0.1204], ["F", "1a", 0.2306, -0.1118, 0.6948], ["F", "1a", 0.2927, 0.9248, 0.1793], ["F", "1a", 0.702, 0.8449, 0.6695], ["F", "1a", 0.7326, 0.779, 0.1562], ["F", "1a", 0.819, 0.3851, 0.6032]], "relaxed_in": "r²SCAN+U (U = 1 eV on Cr)", "starting_structure": "a calculated one from the Alexandria database"}, "ground_state": {"method": "r²SCAN+U", "program": "dft", "energy_above_hull_meV_per_atom": 119, "magnetic_order": "antiferromagnetic"}, "notes_on_the_results": {"notes": ["Where the asymmetry is near 1, Vzz's sign and axis say little.", "The remaining notes are on the crystal's structure and ground state.", "The crystal's relaxation moved far from the starting structure.", "The electrons with a U may settle in several states, and this is the lowest that a search found in this cell."]}, "run_times": {"this_property": ["r²SCAN+U single point with electric field gradients (20 atoms, 147 k-points, spin-polarised): 19 s on 16 vCPUs (AMD EPYC)."]}}